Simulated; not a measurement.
{"formula": "Na2Ti3Cl8", "space_group": "C2/m", "property": "relaxed structure and formation energy", "method": {"name": "r²SCAN+U (U = 1.4 eV on Ti)", "program": "dft", "known_error": "On oxides and halides with a U in our tests, it missed measured formation enthalpies by 0.03 eV per atom and volumes by 1% on average. Its competing phases and elements may have used any of our builds. Put on one zero, their energies agreed within 0.13 meV per atom in nine of ten, but about one magnetic run in fifty ended in another state."}, "notes": ["A learned potential took the relaxation's first steps, and DFT finished it. No distortion of lower symmetry was looked for, except any that an order of spins or orbitals brings, so the crystal may be unstable against one.", "The hull is built from a list of measured and predicted phases of these elements, in the same method. Most of those were relaxed by a learned potential and then loosely by DFT, which in a few left the potential's cell as it was.", "The energies of the metals with a U, and of O₂, F₂ and Cl₂, each have a shift that is fitted to measured formation enthalpies.", "A label such as Ti1 counts that element's sites, in the structure's order.", "The formation energy is relative to bcc Na, Ti's fitted energy and Cl₂'s fitted energy.", "In our tests on five chlorides and bromides, the gap in r²SCAN with a U was up to 1.5 eV too narrow.", "r²SCAN+U can choose the wrong magnetic order, or give one to a crystal that really has none.", "With a U, an order of the d orbitals can distort a crystal far more than it really does."], "caution": "Some of these results are doubtful; see the notes after them.", "structure": {"cell": {"a": 12.961, "b": 7.519, "c": 7.844, "beta": 123.49}, "sites": [["Na", "4i", 0.3412, 0, 0.5262], ["Ti", "2a", 0, 0, 0], ["Ti", "4e", 0.25, 0.25, 0], ["Cl", "4i", 0.0959, 0, 0.7859], ["Cl", "4i", 0.3994, 0, 0.2211], ["Cl", "8j", 0.1605, 0.2384, 0.2216]], "relaxed_in": "r²SCAN+U (U = 1.4 eV on Ti)", "before_relaxation": {"source": "a measured one from the Crystallography Open Database", "space_group": "R3m", "cell": {"a": 6.991, "c": 20.311}, "sites": [["Na", "3a", 0, 0, 0], ["Na", "3a", 0, 0, 0.328], ["Ti", "9b", 0.1429, 0.8571, 0.5033], ["Cl", "3a", 0, 0, 0.5884], ["Cl", "3a", 0, 0, 0.7731], ["Cl", "9b", 0.1649, 0.8351, 0.9057], ["Cl", "9b", 0.1682, 0.8318, 0.094]]}}, "values": {"formation_energy_eV_per_atom": -1.935, "energy_above_hull_meV_per_atom": 3, "band_gap_eV": 2.08, "gap_is_direct": false, "least_direct_gap_eV": 2.2, "density_g_per_cm3": 2.46, "volume_Å3_per_atom": 24.52, "magnetic_order": "ferrimagnetic", "kind_of_order_is_decided_in_this_method": false, "net_moment_μB_per_formula_unit": 2.0, "dimensions_of_bonding": 3, "is_polar": false, "nearest_neighbours_Å": {"Ti–Cl": 2.56, "Na–Cl": 2.8}, "neighbours": {"Na": "6 Cl at 2.80 to 2.88 Å [NaCl₆ trigonal prism]", "Ti1": "6 Cl (4 at 2.56 and 2 at 2.58 Å) [TiCl₆ octahedron, angles 87 to 93°]", "Ti2": "6 Cl (4 at 2.57 and 2 at 2.58 Å) [TiCl₆ octahedron, angles 86 to 94°]", "Cl1": "3 Ti at 2.58 Å", "Cl2": "2 Ti at 2.57 Å and 2 Na at 2.81 and 2.88 Å", "Cl3": "2 Ti at 2.56 and 2.57 Å and 2 Na at 2.80 and 2.87 Å"}, "shortest_distances_of_other_pairs_Å": {"Ti–Ti": 3.75}, "lowest_mixture_of_other_formulas": [{"formula": "TiCl2", "space_group": "P-3m1", "share_of_atoms": 0.692, "formation_energy_eV_per_atom": -1.872, "structure_is_from": "the Materials Project"}, {"formula": "NaCl", "space_group": "Fm-3m", "share_of_atoms": 0.308, "formation_energy_eV_per_atom": -2.086, "structure_is_from": "the Materials Project"}], "energy_above_that_mixture_meV_per_atom": 3}, "measured": ["Measured at an unlisted temperature, in space group R-3m: a = 7.433 Å and c = 19.721 Å (Hinz et al., Angewandte Chemie (Edition international) 34, 71, 1995; COD 1535301). The relaxed volume is 1.3% larger. The relaxed crystal is less symmetric than the measured one: its cell's shape differs by strains of up to 0.9%, and its atoms are displaced by up to 0.01 Å.", "The calculation began from the structure of COD 1535305 (Hinz et al., Angewandte Chemie (Edition international) 34, 71, 1995).", "Measured on Na2Ti3Cl8 (R-3m): volume 24.20 Å³/atom (diffraction)."], "notes_on_the_results": {"notes": ["Its volume ends 11% larger than in the measured structure from which it began, which is beyond the usual error.", "The crystal's structure is within 0.1 Å of space group R-3m.", "The crystal's relaxation began in space group R3m with 13 atoms in the primitive cell, and didn't keep that symmetry.", "Through its 6 Cl, Na shares edges with 3 Na and 3 Ti, and corners with 6 Ti. Through its 6 Cl, each Ti shares edges with 2 Na and 4 Ti, and corners with 4 Na.", "No other structure of this formula was found to lie lower.", "The magnetic order is undecided, since the lowest states are too close to rank with confidence.", "Occupations of the d shells' natural orbitals, out of 1 for each spin, with U = 1.4 eV on Ti: Ti2, majority 0.98 × 2, 0.14, 0.13, 0.05 and minority 0.12 × 2, 0.04 × 2, 0.03; Ti1, majority 0.98 × 2, 0.14, 0.13, 0.04 and minority 0.12 × 2, 0.04 × 3.", "The electrons with a U may settle in several states, and this is the lowest that a search found in this cell. The orbitals with a U have less symmetry than the starting structure, and the atoms were free to follow.", "The band gap runs from the top of the valence bands at the zone-boundary point k = (1, 0, −0.5) in the majority spin to the bottom of the conduction bands at Γ in the other. The least direct gap within one spin lies at Γ. Here k is in the reciprocal axes of the conventional cell."]}, "run_times": {"relaxation_and_ground_state": ["r²SCAN+U single point, 3 runs (13 atoms, spin-polarised): from 29 s (4×4×4 k-mesh, light settings) to 71 s (5×5×5 k-mesh) on 4 vCPUs (AMD EPYC), summing to 2.3 min.", "r²SCAN+U single point, 5 runs (spin-polarised): from 19 s (26 atoms, 32 k-points, light settings) to 81 s (26 atoms, 64 k-points, light settings) on 16 vCPUs (AMD EPYC), summing to 3.1 min.", "r²SCAN+U search for the lowest filling of the orbitals, 2 runs (13 atoms, spin-polarised, light settings): 22 s (2×2×2 k-mesh) and 40 s (16 k-points) on 4 vCPUs (AMD EPYC).", "r²SCAN+U single point, 12 runs (13 atoms): from 10 s (4×4×4 k-mesh, light settings) to 42 s (4×4×4 k-mesh, spin-polarised, light settings) on 4 vCPUs (AMD EPYC), summing to 4.3 min.", "r²SCAN+U single point, 11 runs (spin-polarised): from 12 s (26 atoms, 50 k-points, light settings) to 51 s (26 atoms, 32 k-points, light settings) on 16 vCPUs (AMD EPYC), summing to 4.4 min.", "r²SCAN+U relaxation, 2 runs (13 atoms, spin-polarised): 29 s (4×4×4 k-mesh, 2 steps) and 75 s (50 k-points, 7 steps) on 16 vCPUs (AMD EPYC).", "r²SCAN+U relaxation, 8 runs (spin-polarised): from 17 s (13 atoms, 3×3×3 k-mesh, 4 steps) to 78 s (26 atoms, 18 k-points, 6 steps) on 16 vCPUs (AMD EPYC), summing to 5.9 min.", "r²SCAN+U single point with band energies, 2 runs (13 atoms, 5×5×5 k-mesh, spin-polarised): 17 s (bands at 21 k-points) and 23 s (bands at 85 k-points) on 16 vCPUs (AMD EPYC).", "Together these used 4.7 vCPU-hours."]}}